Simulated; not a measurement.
{"formula": "AlP", "space_group": "F-43m", "property": "the gap and the moments in a hybrid functional", "method": {"name": "a hybrid functional, starting from the crystal as relaxed in r²SCAN", "program": "dft", "settings": {"hybrid": "r2SCAN0"}, "run_in": "r²SCAN0", "as_run": ["The DFT code calculated the crystal as relaxed in r²SCAN, with no atom moved, in r²SCAN0, which has 25% exact exchange at every range, with the rest of exchange and correlation from r²SCAN."], "in_general": "Bands and any moments are made self-consistent in the hybrid from the ground state's magnetic order, with atoms held and without spin–orbit coupling. The less a crystal screens, the more exact exchange it needs. In our tests against 125 nonmagnetic solids' measured gaps, HSE06 was mostly nearer where PBE0 gave under 5 eV, which averaged 0.5 too wide. PBE0 was nearer above. Beyond 6.5 eV both fell short. The DFT code gives the levels and the moments, and our own scripts find the band edges among them."}, "notes": ["The DFT code calculated the crystal as relaxed in r²SCAN, with no atom moved, in r²SCAN0, which has 25% exact exchange at every range, with the rest of exchange and correlation from r²SCAN."], "values": {"band_gap_by_r²SCAN0_in_eV": 3.15}, "structure": {"cell": {"a": 5.479}, "sites": [["Al", "4a", 0, 0, 0], ["P", "4c", 0.25, 0.25, 0.25]], "relaxed_in": "r²SCAN", "starting_structure": "a measured one from the Crystallography Open Database"}, "notes_on_the_results": {"notes": ["Band gap (r²SCAN0): 3.15 eV, indirect, from Γ to X. The least direct gap is 5.21 eV, at Γ. r²SCAN's own gap is 1.93 eV, and its least direct gap is 3.90 eV."]}, "run_times": {"this_calculation": ["r²SCAN0 single point with band energies (2 atoms, 6×6×6 k-mesh, bands at 2 k-points): 10 s on 16 vCPUs (Intel Xeon)."]}}